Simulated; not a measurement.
{"formula": "CaMoN2", "space_group": "P6_3/mmc", "property": "band gap under pressure", "method": {"name": "r²SCAN, from cells of slightly less and more volume with the shape and atoms relaxed, at 0 K", "program": "dft", "known_error": "In our tests of r²SCAN on nine mostly stiff crystals without moments, the gap's dE/d ln V was on average 1.0 eV from the measured one and its dE/dP 7 meV per GPa, though a soft crystal's error per GPa can be many times that."}, "caution": "Some of these results are doubtful; see the notes after them.", "values": {"gap_slope_with_pressure_meV_per_GPa": 7.8, "gap_slope_with_log_volume_eV": -1.83, "least_direct_gap_slope_with_log_volume_eV": 0.32, "hydrostatic_bulk_modulus_GPa": 234}, "structure": {"cell": {"a": 3.02, "c": 11.372}, "sites": [["Ca", "2a", 0, 0, 0], ["Mo", "2c", "1/3", "2/3", 0.25], ["N", "4f", "1/3", "2/3", 0.6401]], "relaxed_in": "r²SCAN", "starting_structure": "a guess, made by putting other elements into another crystal's structure, and relaxing or resizing it with learned potentials"}, "ground_state": {"method": "r²SCAN", "program": "dft", "energy_above_hull_meV_per_atom": 0, "band_gap_eV": 0.15, "magnetic_order": "none"}, "notes_on_the_results": {"notes": ["With 1% less and more volume (steps of 0.01 in ln V), and the shape and atoms relaxed, the pressure changes by +2.40 and −2.29 GPa, which is a bulk modulus of 234 GPa. Each 1% of volume changes a by 0.34% and c by 0.31%.", "The r²SCAN gap changes by +19 meV when squeezed and by −18 meV when stretched, so dE/d ln V is −1.83 eV and dE/dP is 7.8 meV per GPa.", "The least direct gap changes by −3 meV when squeezed and by +3 meV when stretched, so its dE/d ln V is 0.32 eV and its dE/dP is −1.4 meV per GPa.", "A slope of under 1 eV in the volume is within the method's error, so even its sign is unsure.", "The remaining notes are on the crystal's structure and ground state.", "In r²SCAN, a gap as narrow as this crystal's is often half the real one, or less."]}, "run_times": {"this_property": ["r²SCAN relaxation in a fixed cell, 5 runs (8 atoms, 576 k-points): from 8 s (1 step) to 13 s (3 steps) on 4 vCPUs (AMD EPYC), summing to 53 s.", "r²SCAN single point with band energies, 2 runs (8 atoms, 300 k-points, bands at 125 k-points): 11 to 13 s each on 4 vCPUs (AMD EPYC).", "Together these used 5.1 vCPU-minutes."]}}